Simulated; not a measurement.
{"formula": "Sr3Mg4Si4", "space_group": "Immm", "property": "orbital make-up of the electronic states", "method": {"name": "r²SCAN, with Löwdin's projections of the states", "program": "our DFT code", "known_error": "In our tests on 61 crystals, our DFT code and VASP agreed within 0.05 eV on a centre and 1 point on a share nine times in ten, but another choice of orbitals often changes a share by 10 to 60% of itself, and typically moves a centre by 0.1 eV, or by 0.3 for an early metal's d and 0.7 for a metal's p."}, "notes": ["Our DFT code projects the states on free atoms' orbitals, made orthogonal by Löwdin's method, and our own script averages over energy, so counts and shares are approximate.", "A shell's centre is the mean energy of the middle 80% of its filled states, over all its element's atoms, and its marks are the means around their 10% and 90% points. Its count includes its share of the bonds, so a formally empty shell has one too.", "Energies are from the Fermi level, and states are counted down to −17 eV. A shell may have gaps between its marks, so its centre is a mean and needn't be a level. Weight in a distant band can pull a mark far out, and the centre too.", "Densities of states are of both spins, and are converged to about 5%, except beside narrow peaks and in dips. Those at the Fermi level are averaged over about 0.1 eV, so beside a steep edge they take in its tail.", "The rest of the states lies in shells that aren't named, such as most elements' outer s, or in no orbital, as between the atoms. Most metals' empty p shells aren't projected on, so their neighbours' counts and shares take in part of that weight.", "The empty d shell of Sr is projected on for the shares, and not for the counts.", "The d shell of Sr is wide enough to take in part of the neighbours' states, so its weight at the Fermi level can be too high."], "structure": {"cell": {"a": 4.663, "b": 7.328, "c": 15.298}, "sites": [["Sr", "2a", 0, 0, 0], ["Sr", "4j", 0.5, 0, 0.3818], ["Mg", "8l", 0, 0.298, 0.3289], ["Si", "4h", 0, 0.1701, 0.5], ["Si", "4i", 0, 0, 0.2164]], "relaxed_in": "r²SCAN", "starting_structure": "a calculated one from the Alexandria database"}, "values": {"filled_shells": {"Si 3p": {"electrons_per_atom": 4.2, "centre_eV": -2.29, "lower_mark_eV": -4.4, "upper_mark_eV": -0.9}}, "states_at_the_fermi_level_per_eV_per_atom": 0.084, "mean_states_per_eV_per_atom_in_ranges_from_the_fermi_level": {"−1.5 to 0 eV": 0.3, "−0.3 to 0 eV": 0.078, "0 to 0.3 eV": 0.098, "0 to 1.5 eV": 0.38}, "shares_at_the_fermi_level_percent": {"Si 3p": 39, "Sr 4d": 36, "the rest": 25}, "states_at_the_fermi_level_per_eV_per_atom_of_its_element": {"Sr 4d": 0.11, "Si 3p": 0.09}}, "ground_state": {"method": "r²SCAN", "program": "our DFT code", "energy_above_hull_meV_per_atom": 17, "magnetic_order": "none"}, "notes_on_the_results": {"notes": ["Within 1.5 eV of the Fermi level the density of states, per eV and atom and averaged over about 0.1 eV, is highest (0.74) at the lower end of that range. Within 1.5 eV of the Fermi level it is lowest (0.076) at −0.15 eV."]}, "run_times": {"this_property": ["Our DFT code, r²SCAN single point with density of states, 2 runs (11 atoms, 8×8×8 k-mesh, 15×15×15 k-mesh for the density of states): 38 to 50 s each on 16 vCPUs (AMD EPYC).", "Of these, the runs added for the analysis of the shells (methods run: r²SCAN) used 10 vCPU-minutes.", "Of these, the runs added for the analysis of the Fermi level (methods run: r²SCAN) used 13 vCPU-minutes.", "A calculation may also rest on runs that weren't added for it."]}}